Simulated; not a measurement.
{"formula": "Rb3PbCr2Cl9", "space_group": "C2", "property": "magnetic ground state among collinear orders", "method": {"name": "r²SCAN+U+rVV10 (U = 1 eV on Cr)", "program": "dft", "known_error": "On oxides and halides with a U in our tests, it told rightly whether a magnet has a net moment or is an antiferromagnet in 158 of 184, missed measured ordered moments by 0.3 μB on average, and gave an order to 10 of 11 that really have none. Its competing phases and elements may have used any of our builds. Put on one zero, their energies agreed within 0.13 meV per atom in nine of ten, but about one magnetic run in fifty ended in another state."}, "notes": ["The moments are spins alone, and a site's is that within a sphere whose radius is about 0.4 of its atom's shortest bond.", "The values with spin–orbit coupling rest on a further run, with no atom moved and the spins started along c. All the others leave it out.", "In our tests on five chlorides and bromides, the gap in r²SCAN with a U was up to 1.5 eV too narrow.", "With a U, an order of the d orbitals can distort a crystal far more than it really does."], "caution": "Some of these results are doubtful; see the notes after them.", "values": {"magnetic_order": "ferromagnetic", "kind_of_order_is_decided_in_this_method": true, "net_moment_μB_per_formula_unit": 8.0, "magnetisation_T": 0.22, "site_moments_μB": {"Cr": 3.44}, "with_spin_orbit": {"sizes_of_spin_moments_μB": {"Cr": 3.44}, "net_spin_moment_μB_per_formula_unit": 7.99}, "without_it_on_the_same_k_points": {"sizes_of_spin_moments_μB": {"Cr": 3.44}, "net_spin_moment_μB_per_formula_unit": 8.0}, "list_of_orders": [{"order": "parallel spins", "energy_meV_per_magnetic_atom": 0}, {"order": "spins opposed in half of the Cr–Cr pairs at 4.81 Å, none at 5.10 Å and half at 7.60 Å", "energy_meV_per_magnetic_atom": 1.8}, {"order": "spins opposed in all of the Cr–Cr pairs at 4.81 Å, none at 5.10 Å and all at 7.60 Å", "energy_meV_per_magnetic_atom": 2.5}, {"order": "spins opposed in none of the Cr–Cr pairs at 4.81 Å, none at 5.10 Å and all at 7.60 Å", "energy_meV_per_magnetic_atom": 5.2}, {"order": "spins opposed in all of the Cr–Cr pairs at 4.81 Å, all at 5.10 Å and none at 7.60 Å", "energy_meV_per_magnetic_atom": 30}]}, "structure": {"cell": {"a": 12.347, "b": 7.498, "c": 9.006, "beta": 91.69}, "sites": [["Rb", "2a", 0, 0, 0], ["Rb", "4c", 0.1602, 0.5195, 0.6634], ["Pb", "2b", 0, 0.0253, 0.5], ["Cr", "4c", 0.1648, 0.5129, 0.1489], ["Cl", "2a", 0, 0.4426, 0], ["Cl", "4c", 0.0745, 0.766, 0.3151], ["Cl", "4c", 0.1122, 0.2999, 0.3333], ["Cl", "4c", 0.1711, 0.0725, 0.7085], ["Cl", "4c", 0.2212, 0.7286, 0.9745]], "relaxed_in": "r²SCAN+U+rVV10 (U = 1 eV on Cr)", "starting_structure": "a calculated one from the Alexandria database"}, "ground_state": {"method": "r²SCAN+U+rVV10", "program": "dft", "energy_above_hull_meV_per_atom": 34}, "notes_on_the_results": {"notes": ["By their coarse meshes of k-points, the list's energies can be several meV off.", "The crystal's relaxation moved far from the starting structure.", "The crystal's relaxation began in space group P-3m1 with 15 atoms in the primitive cell, and didn't keep that symmetry.", "The pairs that Cl bridges at over 140° are Cr–Cl–Cr at 4.81 Å (155°) and 5.10 Å (160°).", "This is the lowest state found from nine collinear starts. The list's distances and energies, per Cr, are from rougher runs with fewer k-points, on the structure relaxed from parallel spins. With the full k-points, and relaxed only where that promised a gain, the best other state of short period (spins opposed in all of the pairs at 4.81 Å, none at 5.10 Å and all at 7.60 Å) lies 2.6 meV per Cr higher. An order that turns over less often, as with two layers up and two down, or unevenly, as with one spin in four, lies closer to parallel spins, at +1.8 meV per Cr with the full k-points, but isn't counted as the best other state. The gap depends on the magnetic order: on the k-points of the final runs in r²SCAN+U+rVV10, an order with opposed spins at +2.6 meV per Cr has a gap about 0.4 eV wider than the given order's. The list leaves out further states, from +5.2 up.", "The electrons with a U may settle in several states, and this is the lowest that a search found in this cell. The orbitals with a U have less symmetry than the starting structure, and the atoms were free to follow."]}}